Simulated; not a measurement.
{"formula": "V5Cr4Ni", "space_group": "P4/mmm", "property": "magnetic ordering temperature, exchange couplings and magnons", "method": {"name": "r²SCAN linear response, with a classical Monte Carlo", "program": "The DFT code and UppASD 6.0.2"}, "notes": ["The spins are turned slightly, with all the electrons free to relax, and the energy is mapped on E = −Σ J e·e over pairs of unit vectors, so a positive J favours parallel spins.", "The Curie–Weiss temperature is much rougher than an ordering temperature, and can have the wrong sign where couplings compete.", "A coupling's neighbours are the number of such pairs that an atom of its first site has, on average.", "An element's sites are numbered as they come in the structure.", "The remaining notes are on the crystal's structure and ground state.", "r²SCAN puts the magnetic metals Cr, Fe and Co too low in energy beside many of their compounds, so one that has been made can seem unstable, most of all where that element is among its competing phases.", "r²SCAN can give a metal moments that are too large, or that the real one lacks, and can choose the wrong order."], "values": {"curie_temperature_K": 1110, "mean_field_temperature_K": 1730, "curie_weiss_temperature_K": -2370, "model_keeps_the_order": true, "magnon_bandwidth_meV": 700, "mean_spins_with_what_they_induce_μB": {"V1": 1.17, "V2": 1.17, "V3": 1.46, "Cr1": 1.83, "Cr2": 1.67}, "chief_couplings": [{"pair": "V3–Cr2", "distance_Å": 2.51, "neighbours": 4, "spins": "opposed", "J_meV": -79.8}, {"pair": "V2–Cr1", "distance_Å": 2.55, "neighbours": 4, "spins": "opposed", "J_meV": -74.1}, {"pair": "V1–Cr1", "distance_Å": 2.55, "neighbours": 8, "spins": "opposed", "J_meV": -73.0}, {"pair": "V2–Cr2", "distance_Å": 2.55, "neighbours": 4, "spins": "opposed", "J_meV": -76.9}, {"pair": "V2–V3", "distance_Å": 2.87, "neighbours": 1, "spins": "parallel", "J_meV": -37.2}, {"pair": "V3–V3", "distance_Å": 2.88, "neighbours": 1, "spins": "parallel", "J_meV": 38.0}, {"pair": "V2–V2", "distance_Å": 2.95, "neighbours": 4, "spins": "parallel", "J_meV": -29.0}, {"pair": "V1–V1", "distance_Å": 2.95, "neighbours": 4, "spins": "parallel", "J_meV": -32.4}]}, "structure": {"cell": {"a": 2.948, "c": 14.497}, "sites": [["V", "1a", 0, 0, 0], ["V", "2g", 0, 0, 0.2026], ["V", "2g", 0, 0, 0.4006], ["Cr", "2h", 0.5, 0.5, 0.1013], ["Cr", "2h", 0.5, 0.5, 0.3043], ["Ni", "1d", 0.5, 0.5, 0.5]], "relaxed_in": "r²SCAN", "starting_structure": "a calculated one from the Alexandria database"}, "ground_state": {"method": "r²SCAN", "program": "dft", "energy_above_hull_meV_per_atom": 55, "magnetic_order": "ferrimagnetic"}, "notes_on_the_results": {"notes": ["In this calculation it is a metal. The moment on Ni (0.48 μB) counts as induced, and not as a spin. Induced moments are by Hirshfeld's partitioning.", "All of one atom's couplings add up to: V1 +354, V2 +374, V3 +266, Cr1 +540, Cr2 +559 meV. In such a sum each counts as positive where it favours this order. The model fades them out between 12 and 24 Å, and each sum is of the faded ones, though the chief couplings are given whole. Couplings that aren't listed change these sums markedly. In the model, parallel spins lie 547 meV per spin above this order, with the structure held.", "In the model this order is stable against every small turn, so no spiral, canting or other order lies lower.", "Pairs with the small moments of V1 and V2 carry 65% of the couplings. Such moments change their size as they turn, which the model leaves out, so the temperatures are rough. Couplings that oppose this order cancel 33% of those that favour it. The Monte Carlo's figure is sensitive to errors in that share. In a ferrimagnet the Curie–Weiss temperature describes only the susceptibility far above the transition, and says little about the transition itself.", "The magnons are from linear spin-wave theory without anisotropy, and the long waves' energy doesn't go as the square of their wavevector, so no stiffness is given for them. The higher magnons would be broadened by the electrons' spin flips.", "The response is on a k-mesh of 784 points, with a smearing of 0.1 eV.", "A metal's distant couplings converge slowly. In our test on 142 metals of up to 16 atoms, by the force theorem, a k-mesh 1.5 times as fine, with the couplings faded out by 36 Å, changed the mean-field temperature by a median 1%. It changed those stiffnesses and magnon speeds that we would give as values by a median 3%, and one in ten by over 14%, and it reversed the order's stability against small turns in 9 of the metals."]}, "run_times": {"this_property": ["r²SCAN single point (10 atoms, 128 k-points, spin-polarised, light settings): 12 s on 4 vCPUs (AMD EPYC).", "r²SCAN single point with exchange couplings (10 atoms, 784 k-points, spin-polarised): 8.4 min on 16 vCPUs (Intel Xeon).", "UppASD, classical Heisenberg Monte Carlo temperature scan with the model's ground state and spin waves (9 spins and 18,719 couplings per cell, supercells of some thousands of spins): 20 min on 4 vCPUs (AMD EPYC).", "Together these used 3.6 vCPU-hours."]}}